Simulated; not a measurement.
{"formula": "Sr2Bi2O2Te3", "space_group": "C2/m", "property": "relaxed structure and formation energy", "method": {"name": "r²SCAN+rVV10", "program": "dft", "known_error": "On compounds with a large volume per atom in our tests, it missed measured formation enthalpies by 0.06 eV per atom and volumes by 1.7% on average. Its competing phases and elements may have used any of our builds. Put on one zero, their energies agreed within 0.13 meV per atom in nine of ten, but about one magnetic run in fifty ended in another state."}, "notes": ["A learned potential took the relaxation's first steps, and DFT finished it. No distortion of lower symmetry was looked for, except any that an order of spins or orbitals brings, so the crystal may be unstable against one.", "The values with spin–orbit coupling rest on a further run, with no atom moved. All the others leave it out. In our tests on four compounds of Pb, formation energies lay 0.12 eV per atom below measured enthalpies on average without the coupling, and 0.03 below with it.", "The hull is built from a list of measured and predicted phases of these elements, in the same method. Most of those were relaxed by a learned potential and then loosely by DFT, which in a few left the potential's cell as it was.", "Without spin–orbit coupling, which lowers free atoms of Tl, Pb, Bi and Po, the cohesive energy is too high.", "A label such as Te1 counts that element's sites, in the structure's order.", "Our list of phases has no other structure of this formula, so none was compared.", "Without spin–orbit coupling, the gap in r²SCAN+rVV10 of a compound of Pb, Bi or Po can be far wider than the real one, as it is in PbTe and Bi₂Te₃.", "With spin–orbit coupling a gap in r²SCAN+rVV10 is usually too narrow, so it needn't be nearer the real one than the gap without."], "structure": {"cell": {"a": 14.221, "b": 4.276, "c": 9.644, "beta": 121.12}, "sites": [["Sr", "4i", 0.1212, 0, 0.4098], ["Bi", "4i", 0.3101, 0, 0.8599], ["O", "4i", 0.3119, 0, 0.6419], ["Te", "2a", 0, 0, 0], ["Te", "4i", 0.3726, 0, 0.2793]], "relaxed_in": "r²SCAN+rVV10", "before_relaxation": {"source": "a calculated one, made by putting other elements into a structure from the Materials Project or the Crystallography Open Database and relaxing it with the learned potential PET-OMat", "space_group": "C2/m", "cell": {"a": 14.608, "b": 4.308, "c": 9.804, "beta": 121.52}, "sites": [["Sr", "4i", 0.1241, 0, 0.4103], ["Bi", "4i", 0.3106, 0, 0.8607], ["O", "4i", 0.3114, 0, 0.6407], ["Te", "2a", 0, 0, 0], ["Te", "4i", 0.3687, 0, 0.2731]]}}, "values": {"formation_energy_eV_per_atom": -1.55, "energy_above_hull_meV_per_atom": 0, "cohesive_energy_eV_per_atom": 4.02, "band_gap_eV": 1.05, "gap_is_direct": false, "least_direct_gap_eV": 1.45, "density_g_per_cm3": 6.67, "volume_Å3_per_atom": 27.89, "magnetic_order": "none", "formation_energy_with_spin_orbit_eV_per_atom": -1.487, "band_gap_with_spin_orbit_eV": 0.71, "least_direct_gap_with_spin_orbit_eV": 0.71, "dimensions_of_bonding": 3, "is_polar": false, "nearest_neighbours_Å": {"Bi–O": 2.12, "Sr–O": 2.47, "Bi–Te": 3.09}, "neighbours": {"Sr": "3 O (1 at 2.47 and 2 at 2.49 Å), 5 Te (1 at 3.40, 2 at 3.65 and 2 at 3.75 Å) and 1 Bi at 3.74 Å [SrO₃Te₅ square antiprism; 1 more Te at 4.36 Å]", "Bi": "1 O at 2.12 Å and 5 Te (2 at 3.09, 2 at 3.15 and 1 at 3.67 Å)", "O": "1 Bi at 2.12 Å and 3 Sr (1 at 2.47 and 2 at 2.49 Å)", "Te1": "4 Bi at 3.15 Å and 2 Sr at 3.40 Å", "Te2": "3 Bi (2 at 3.09 and 1 at 3.67 Å, the nearest two 88° apart) and 4 Sr (2 at 3.65 and 2 at 3.75 Å)"}, "shortest_distances_of_other_pairs_Å": {"Sr–Sr": 3.8}, "lowest_mixture_of_other_formulas": [{"formula": "Sr3TeO6", "space_group": "P-1", "share_of_atoms": 0.37, "formation_energy_eV_per_atom": -2.634, "structure_is_from": "the Materials Project"}, {"formula": "Bi4Te3", "space_group": "R-3m", "share_of_atoms": 0.346, "formation_energy_eV_per_atom": -0.202, "structure_is_from": "the Materials Project"}, {"formula": "SrTe", "space_group": "Fm-3m", "share_of_atoms": 0.222, "formation_energy_eV_per_atom": -2.04, "structure_is_from": "the Materials Project"}, {"formula": "Bi2Te3", "space_group": "R-3m", "share_of_atoms": 0.062, "formation_energy_eV_per_atom": -0.268, "structure_is_from": "the Materials Project"}], "energy_above_that_mixture_meV_per_atom": -35}, "notes_on_the_results": {"notes": ["Through its 3 O and 5 Te, Sr shares faces with 3 Sr and 1 Bi, edges with 4 Sr and 5 Bi, and corners with 1 Sr and 6 Bi. Through its 1 O and 5 Te, Bi shares a face with 1 Sr, edges with 5 Sr and 5 Bi, and corners with 6 Sr and 2 Bi (Bi–Te–Bi 180°).", "The formation energy is relative to fcc Sr (ferromagnetic in r²SCAN+rVV10, unlike the real metal; the moments lower that metal by about 8 meV per Sr atom), rhombohedral Bi, O₂ molecules and trigonal Te.", "The relaxed crystal is itself among the listed phases, one from our own calculations.", "No moments survive from a start with parallel spins.", "The band gap is indirect, from the zone-boundary point k = (1, 0, 0) to a point near k = (0.93, 0.31, 0.07). The least direct gap lies at the zone-boundary point k = (1, 0, 0). Here k is in the reciprocal axes of the conventional cell."]}, "run_times": {"relaxation_and_ground_state": ["r²SCAN+rVV10 single point, 2 runs (9 atoms): 11 s (24 k-points) and 20 s (48 k-points, spin-polarised) on 4 vCPUs (AMD EPYC).", "r²SCAN+rVV10 single point (9 atoms, 189 k-points): 7 s on 16 vCPUs (AMD EPYC).", "r²SCAN+rVV10 relaxation (9 atoms, 81 k-points, 8 steps): 16 s on 16 vCPUs (AMD EPYC).", "r²SCAN+rVV10 single point with band energies, 2 runs (9 atoms, 48 k-points): 8 s (bands at 57 k-points) and 10 s (bands at 87 k-points) on 16 vCPUs (AMD EPYC).", "r²SCAN+rVV10 single point with band energies (9 atoms, 48 k-points, bands at 30 k-points): 17 s on 4 vCPUs (AMD EPYC).", "r²SCAN+rVV10+SOC single point with band energies, 2 runs (9 atoms, 24 k-points): 10 s (bands at 12 k-points) and 12 s (with a search for the band edges over many further k-points) on 16 vCPUs (AMD EPYC).", "Together these used 20 vCPU-minutes."]}}